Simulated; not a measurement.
{"material": "NbO on GaN(000-1)", "family": "contacts to nitride semiconductors", "design": {"semiconductor": "GaN", "face": "(000-1)", "contact": "NbO"}, "name": "NbO on GaN(000-1)", "semiconductor": "GaN", "semiconductor_face": "(000-1)", "contact": "NbO", "contact_structure": "relaxed from COD 1010410", "contact_space_group": "Pm-3m", "spin": "none, so any magnetic order is left out", "terminating_element": null, "segregated_element": null, "method": "Periodic cells of alternating semiconductor and contact, each with two interfaces and its own orientation of the contact, which takes the strain. The learned potential PET-MAD chose each cell's endings and arrangement. Our DFT code then relaxed all but the semiconductor's middle in r²SCAN (PAW, 480 eV). A barrier joins r²SCAN's Fermi level to the bulk's HSE06 band edges through the electrostatic potential in that middle, with spin–orbit coupling in the valence edge. It is the named face's, and the interface energy is the mean of that face's and the opposite one's. The interface energy is against the bulk semiconductor and the strained contact, whose strain energy is the learned potential's, at the chemical potentials given, which are in the middle of any range that is left free, and against the pure element for any added atoms. That with no reservoir has each cell at the potentials that favour it least, of those that the two crystals allow. A relaxation has settled once its forces are under 0.12 eV/Å and the next step promises under 0.03 eV, or once they are under 0.35 eV/Å and two steps have gained under 0.03 eV.", "check_against_measurements": {"summary": "This method failed its comparison with measurements on such contacts. Against published electron barriers of 13 contacts on GaN and AlN, it was 1.16 eV off (root mean square), though studies of n-type and p-type layers differ by more than that among themselves. Within one study, the difference between two contacts was 1.00 eV off, which is worse than the 0.42 eV of predicting none. AlGaN₂, BN, most compounds and interface energies are unchecked. That comparison came before the search was made to favour stoichiometric faces, and a rerun of most of its cases was still worse than predicting none. The calculated gaps of GaN and AlN are 3.15 and 5.61 eV, against a measured 3.43 (Liu et al., MRS Proceedings) and 6.02 (Physical Review B 82, 075208, 2010). So these values are this method's, and aren't known to be a real contact's.", "properties": {}}, "notes": ["on this polar face the barrier is rough, as the potential's slope in the semiconductor's middle is followed in a straight line to the face", "every interface is clean and at 0 K; the search lets the outer 3 to 4 Å of each crystal mix, which for a reactive metal can take up most or all of the contact, as that may be only 11 Å thick", "the search is short and can miss the lowest arrangement, and the barriers have no image lowering or band bending", "the k-mesh is shifted to leave out the zone's centre, so states at a band's very edge aren't sampled; a negative barrier means that the Fermi level lies in the band, and its size is rough", "VASP supplied the band edges' small steps from the k-mesh to the true extrema, and the spin–orbit shift", "in choosing the cells, any more or less N than a stoichiometric face has was priced at whichever end of the semiconductor's range of chemical potentials favours it least", "the search could add or remove outer atoms, so the element that meets the contact needn't be the one that usually ends this face"], "caution": "Some of these results are doubtful; see the notes after them.", "electron_barrier_eV": 1.02, "hole_barrier_eV": 2.14, "hse06_band_gap_eV": 3.15, "interface_energy_J_per_m2": -1.1, "interface_energy_with_no_reservoir_J_per_m2": 1.42, "values_are": "means over the cells", "cells_without_a_result": 0, "barrier_standard_error_eV": 0.27, "barrier_standard_error_is": "from the 0.27 eV by which such a contact's cells usually scatter", "chemical_potentials_against_the_elements_eV": {"Ga": -0.65, "N": -0.65, "Nb": -2.22, "O": -2.22}, "cells": [{"contact_face": "(111)", "contact_strains_percent": [6.9, 6.9], "area_angstrom2": 35.2, "formula": "Ga36N36Nb14O19", "electron_barrier_eV": 1.02, "hole_barrier_eV": 2.14, "interface_energy_J_per_m2": -1.1, "rough_electron_barrier_at_the_opposite_face_eV": -0.33, "k_mesh": [6, 6, 1], "largest_force_eV_per_angstrom": 0.086, "relaxation_settled": true, "thickest_mixed_layer_angstrom": 0.0, "contact_atoms": 33, "contact_atoms_over_3.6_angstrom_from_the_semiconductors": 22, "structure_from_the_learned_potential": {"lattice_angstrom": [[6.377, 0.0, 0.0], [3.188, 5.523, 0.0], [-1.177, 1.088, 36.05]], "species": ["O", "O", "O", "Nb", "Nb", "Nb", "O", "O", "O", "O", "Ga", "Ga", "Ga", "Ga", "N", "N", "N", "N", "Ga", "Ga", "Ga", "Ga", "N", "N", "N", "N", "Ga", "Ga", "Ga", "Ga", "N", "N", "N", "N", "Ga", "Ga", "Ga", "Ga", "N", "N", "N", "N", "Ga", "Ga", "Ga", "Ga", "N", "N", "N", "N", "Ga", "Ga", "Ga", "Ga", "N", "N", "N", "N", "Ga", "Ga", "Ga", "Ga", "N", "N", "N", "N", "Ga", "Ga", "Ga", "Ga", "N", "N", "N", "N", "Ga", "Ga", "Ga", "Ga", "N", "N", "N", "N", "Nb", "O", "O", "Nb", "O", "O", "O", "O", "Nb", "Nb", "Nb", "O", "O", "O", "Nb", "Nb", "Nb", "O", "O", "O", "Nb", "Nb", "Nb"], "cartesian_positions_angstrom": [[1.597, 0.898, -14.826], [6.361, 3.691, -14.829], [3.211, 3.695, -14.827], [7.977, 4.765, -13.698], [3.334, 1.754, -13.696], [6.239, 1.757, -13.698], [7.973, 2.76, -12.594], [6.213, 0.096, -12.507], [4.788, 2.564, -12.508], [3.361, 0.094, -12.508], [7.972, 2.758, -10.676], [6.37, 0.001, -10.62], [3.199, 0.002, -10.62], [4.784, 2.748, -10.621], [1.596, 0.92, -10.08], [3.187, 3.676, -10.079], [6.38, 3.676, -10.079], [4.784, 0.916, -10.011], [1.595, 0.919, -8.085], [3.187, 3.677, -8.085], [6.379, 3.678, -8.084], [4.783, 0.917, -8.055], [7.971, 2.758, -7.474], [3.184, -0.006, -7.469], [3.194, 5.516, -7.469], [4.783, 2.763, -7.469], [0.003, -0.002, -5.498], [1.595, 2.76, -5.501], [3.187, -0.002, -5.498], [4.783, 2.763, -5.498], [4.783, 0.919, -4.882], [6.378, 3.68, -4.879], [1.594, 0.92, -4.879], [3.188, 3.68, -4.879], [4.783, 0.92, -2.917], [6.377, 3.682, -2.917], [1.594, 0.92, -2.917], [3.188, 3.682, -2.917], [0.0, 0.0, -2.277], [1.594, 2.761, -2.277], [3.188, 0.0, -2.277], [4.783, 2.761, -2.277], [0.0, 0.0, -0.32], [1.594, 2.761, -0.32], [3.188, 0.0, -0.32], [4.783, 2.761, -0.32], [4.783, 0.92, 0.32], [6.377, 3.682, 0.32], [1.594, 0.92, 0.32], [3.188, 3.682, 0.32], [4.783, 0.92, 2.277], [6.377, 3.682, 2.277], [1.594, 0.92, 2.277], [3.188, 3.682, 2.277], [0.0, 0.0, 2.917], [1.594, 2.761, 2.917], [3.188, 0.0, 2.917], [4.783, 2.761, 2.917], [-0.007, -0.001, 4.868], [1.599, 2.769, 4.863], [3.196, -0.001, 4.862], [4.783, 2.764, 4.861], [4.778, 0.931, 5.523], [6.376, 3.678, 5.518], [1.596, 0.922, 5.474], [3.195, 3.678, 5.528], [1.598, 0.913, 7.39], [6.358, 3.674, 7.463], [4.769, 0.952, 7.477], [3.218, 3.68, 7.481], [6.383, 0.021, 8.038], [1.595, 2.745, 8.073], [6.355, 5.518, 8.076], [4.797, 2.777, 8.223], [1.607, 2.641, 9.965], [6.386, 0.097, 9.939], [6.354, 5.545, 10.0], [4.808, 2.743, 10.257], [3.139, 3.782, 10.635], [1.592, 0.864, 10.759], [4.743, 0.853, 10.655], [6.528, 3.746, 10.856], [8.178, 4.326, 12.064], [2.173, 2.605, 12.646], [3.02, 5.729, 12.662], [1.437, 0.871, 13.031], [5.349, 4.922, 14.118], [3.629, 1.938, 14.614], [8.007, 4.521, 14.19], [6.823, 2.03, 14.375], [1.925, 2.99, 15.487], [5.335, 2.959, 15.431], [6.845, 5.552, 15.45], [1.987, 1.078, 16.632], [5.232, 1.083, 16.592], [3.617, 3.891, 16.568], [5.309, 4.702, 17.646], [8.286, 4.705, 17.684], [6.792, 2.14, 17.682], [5.207, 2.936, 18.902], [2.001, 2.939, 18.911], [6.801, 5.679, 18.899], [5.107, 1.147, 20.129], [2.126, 1.146, 20.123], [3.615, 3.732, 20.127]]}, "structure_relaxed_in_r2scan": {"lattice_angstrom": [[6.377, 0.0, 0.0], [3.188, 5.523, 0.0], [-1.206, 1.071, 36.015]], "species": ["O", "O", "O", "Nb", "Nb", "Nb", "O", "O", "O", "O", "Ga", "Ga", "Ga", "Ga", "N", "N", "N", "N", "Ga", "Ga", "Ga", "Ga", "N", "N", "N", "N", "Ga", "Ga", "Ga", "Ga", "N", "N", "N", "N", "Ga", "Ga", "Ga", "Ga", "N", "N", "N", "N", "Ga", "Ga", "Ga", "Ga", "N", "N", "N", "N", "Ga", "Ga", "Ga", "Ga", "N", "N", "N", "N", "Ga", "Ga", "Ga", "Ga", "N", "N", "N", "N", "Ga", "Ga", "Ga", "Ga", "N", "N", "N", "N", "Ga", "Ga", "Ga", "Ga", "N", "N", "N", "N", "Nb", "O", "O", "Nb", "O", "O", "O", "O", "Nb", "Nb", "Nb", "O", "O", "O", "Nb", "Nb", "Nb", "O", "O", "O", "Nb", "Nb", "Nb"], "cartesian_positions_angstrom": [[1.589, 0.898, -14.816], [6.356, 3.687, -14.816], [3.221, 3.698, -14.803], [7.972, 4.749, -13.708], [3.315, 1.767, -13.712], [6.25, 1.769, -13.711], [7.965, 2.758, -12.592], [6.21, 0.097, -12.509], [4.782, 2.566, -12.508], [3.358, 0.098, -12.506], [7.972, 2.762, -10.706], [6.37, 0.006, -10.652], [3.2, 0.007, -10.651], [4.784, 2.752, -10.653], [1.597, 0.924, -10.076], [3.186, 3.68, -10.077], [6.382, 3.681, -10.076], [4.786, 0.922, -10.009], [1.594, 0.922, -8.103], [3.186, 3.68, -8.104], [6.378, 3.68, -8.103], [4.782, 0.92, -8.072], [7.97, 2.761, -7.472], [3.183, -0.004, -7.465], [3.194, 5.519, -7.466], [4.782, 2.768, -7.466], [0.005, -0.0, -5.505], [1.597, 2.763, -5.508], [3.188, 0.0, -5.505], [4.785, 2.766, -5.505], [4.785, 0.922, -4.88], [6.38, 3.683, -4.876], [1.597, 0.923, -4.877], [3.19, 3.683, -4.876], [4.783, 0.92, -2.917], [6.377, 3.682, -2.917], [1.594, 0.92, -2.917], [3.188, 3.682, -2.917], [0.0, 0.0, -2.277], [1.594, 2.761, -2.277], [3.188, 0.0, -2.277], [4.783, 2.761, -2.277], [0.0, 0.0, -0.32], [1.594, 2.761, -0.32], [3.188, 0.0, -0.32], [4.783, 2.761, -0.32], [4.783, 0.92, 0.32], [6.377, 3.682, 0.32], [1.594, 0.92, 0.32], [3.188, 3.682, 0.32], [4.783, 0.92, 2.277], [6.377, 3.682, 2.277], [1.594, 0.92, 2.277], [3.188, 3.682, 2.277], [0.0, 0.0, 2.917], [1.594, 2.761, 2.917], [3.188, 0.0, 2.917], [4.783, 2.761, 2.917], [-0.004, -0.001, 4.881], [1.602, 2.77, 4.876], [3.199, -0.002, 4.876], [4.786, 2.763, 4.874], [4.783, 0.93, 5.516], [6.379, 3.678, 5.512], [1.6, 0.923, 5.466], [3.199, 3.68, 5.523], [1.601, 0.916, 7.4], [6.36, 3.668, 7.48], [4.774, 0.949, 7.491], [3.221, 3.675, 7.5], [6.388, 0.02, 8.03], [1.599, 2.744, 8.063], [6.36, 5.518, 8.053], [4.798, 2.767, 8.214], [1.629, 2.653, 9.987], [6.417, 0.076, 9.96], [6.351, 5.53, 10.001], [4.818, 2.74, 10.309], [3.148, 3.768, 10.604], [1.609, 0.872, 10.745], [4.753, 0.82, 10.666], [6.527, 3.738, 10.8], [8.174, 4.398, 12.096], [2.128, 2.652, 12.627], [3.071, 5.69, 12.664], [1.478, 0.913, 13.057], [5.336, 4.928, 14.143], [3.604, 1.936, 14.579], [7.937, 4.498, 14.185], [6.797, 2.014, 14.374], [1.926, 2.985, 15.47], [5.3, 2.958, 15.401], [6.823, 5.585, 15.47], [1.945, 1.05, 16.604], [5.23, 1.086, 16.583], [3.617, 3.889, 16.552], [5.307, 4.685, 17.627], [8.28, 4.697, 17.667], [6.78, 2.133, 17.65], [5.174, 2.916, 18.884], [2.007, 2.908, 18.886], [6.778, 5.685, 18.889], [5.081, 1.127, 20.102], [2.1, 1.132, 20.08], [3.586, 3.727, 20.104]]}}], "notes_on_the_results": {"notes": ["a negative interface energy may mean that the two crystals gain by reacting, or may come from where a free chemical potential was put in its range. The barrier is that of the arrangements found, and another search could give a different one", "the search could add or remove atoms at the chemical potentials given, as if from a reservoir, and the interface energy includes what that gained; had the two crystals been their only source, with pure elements left over, the same cells would give 1.42 J/m², or less if those elements reacted in turn"]}, "run_times": ["structure search with the learned potential PET-MAD (105 atoms): 885 s on 16 vCPUs (AMD EPYC).", "r²SCAN relaxation in our DFT code (105 atoms): 108 s on 16 vCPUs (AMD EPYC).", "r²SCAN single point in our DFT code (105 atoms): 357 s on 16 vCPUs (AMD EPYC)."]}